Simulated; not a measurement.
{"formula": "C16H26NiO2S4", "space_group": "P-1", "property": "orbital make-up of the electronic states", "method": {"name": "r²SCAN+rVV10, with Löwdin's projections of the states", "program": "our DFT code", "known_error": "In our tests on 61 crystals, our DFT code and VASP agreed within 0.05 eV on a centre and 1 point on a share nine times in ten, but another choice of orbitals often changes a share by 10 to 60% of itself, and typically moves a centre by 0.1 eV, or by 0.3 for an early metal's d and 0.7 for a metal's p."}, "notes": ["Our DFT code projects the states on free atoms' orbitals, made orthogonal by Löwdin's method, and our own script averages over energy, so counts and shares are approximate.", "A shell's centre is the mean energy of the middle 80% of its filled states, over all its element's atoms, and its marks are the means around their 10% and 90% points. Its count includes its share of the bonds, so a formally empty shell has one too.", "Energies are from the valence-band top, and states are counted down to −12 eV. A shell may have gaps between its marks, so its centre is a mean and needn't be a level. Weight in a distant band can pull a mark far out, and the centre too.", "The shares of the highest filled and the lowest empty state are means over any states that are degenerate with them. Those within 0.3 eV can differ, since a flatter band nearby can outweigh that state.", "The rest of the states lies in shells that aren't named, such as most elements' outer s, or in no orbital, as between the atoms. Most metals' empty p shells aren't projected on, so their neighbours' counts and shares take in part of that weight."], "caution": "Some of these results are doubtful; see the notes after them.", "structure": {"cell": {"a": 6.542, "b": 7.874, "c": 10.243, "alpha": 105.8, "beta": 98.06, "gamma": 108.59}, "sites": [["Ni", "1a", 0, 0, 0], ["H", "2i", 0.0617, 0.7932, 0.4411], ["H", "2i", 0.0003, 0.7457, 0.1787], ["H", "2i", 0.1351, 0.0247, 0.6758], ["H", "2i", 0.1907, 0.4737, 0.943], ["H", "2i", 0.1022, 0.3872, 0.5039], ["H", "2i", 0.2391, 0.1204, 0.4735], ["H", "2i", 0.3002, 0.5834, 0.7489], ["H", "2i", 0.3552, 0.2265, 0.9179], ["H", "2i", 0.3643, 0.8425, 0.3027], ["H", "2i", 0.4886, 0.992, 0.7709], ["H", "2i", 0.4327, 0.9349, 0.5872], ["H", "2i", 0.4424, 0.3351, 0.5903], ["H", "2i", 0.5046, 0.4028, 0.8545], ["C", "2i", -0.0149, 0.6866, 0.813], ["C", "2i", 0.1602, 0.3692, 0.84], ["C", "2i", 0.1041, 0.317, 0.5824], ["C", "2i", 0.1486, 0.4582, 0.7269], ["C", "2i", 0.297, 0.1378, 0.692], ["C", "2i", 0.279, 0.2265, 0.5774], ["C", "2i", 0.3431, 0.2878, 0.8346], ["C", "2i", 0.4732, 0.0501, 0.6862], ["O", "2i", 0.0392, 0.4751, 0.2777], ["S", "2i", 0.2232, 0.2282, 0.1923], ["S", "2i", 0.2111, 0.8363, 0.9463]], "relaxed_in": "r²SCAN+rVV10", "starting_structure": "a measured one from the Crystallography Open Database"}, "values": {"filled_shells": {"Ni 3d": {"electrons_per_atom": 8.8, "centre_eV": -1.0, "lower_mark_eV": -3.4, "upper_mark_eV": 0.0}, "H 1s": {"electrons_per_atom": 0.7, "centre_eV": -5.58, "lower_mark_eV": -10.4, "upper_mark_eV": -3.0}, "C 2p": {"electrons_per_atom": 2.8, "centre_eV": -5.44, "lower_mark_eV": -9.4, "upper_mark_eV": -2.9}, "O 2p": {"electrons_per_atom": 4.1, "centre_eV": -6.29, "lower_mark_eV": -10.5, "upper_mark_eV": -2.9}, "S 3p": {"electrons_per_atom": 4.2, "centre_eV": -3.32, "lower_mark_eV": -7.1, "upper_mark_eV": -1.3}}, "shares_within_0.3_eV_of_the_valence_band_top_percent": {"Ni 3d": 80, "S 3p": 14, "C 2p": 1, "the rest": 4}, "shares_within_0.3_eV_of_the_conduction_band_bottom_percent": {"S 3p": 42, "Ni 3d": 32, "C 2p": 14, "O 2p": 4, "H 1s": 1, "the rest": 7}, "shares_of_the_highest_filled_state_percent": {"Ni 3d": 70, "S 3p": 28, "C 2p": 1, "the rest": 1}, "shares_of_the_lowest_empty_state_percent": {"S 3p": 43, "Ni 3d": 38, "C 2p": 9, "O 2p": 2, "H 1s": 2, "the rest": 7}}, "ground_state": {"method": "r²SCAN+rVV10", "program": "our DFT code", "energy_above_hull_meV_per_atom": 108, "magnetic_order": "none"}, "notes_on_the_results": {"notes": ["What a shell has below the lowest energy that is counted, as in the 2s bands of N, O and F, is left out, so its count can be short. That limit may run through a band here, so the marks and centres of H 1s and O 2p may depend on it.", "The remaining notes are on the crystal's structure and ground state.", "Its volume ends 7% smaller than in the measured structure from which it began. The calculation leaves out thermal and zero-point expansion.", "In our tests on crystals of molecules, so narrow a gap in r²SCAN+rVV10 was typically 40 to 50% narrower than HSE06's."]}, "run_times": {"this_property": ["Our DFT code, r²SCAN+rVV10 single point with density of states (49 atoms, 48 k-points, 432-point k-mesh for the density of states): 81 s on 16 vCPUs (AMD EPYC)."]}}